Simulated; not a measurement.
{"formula": "Ti2NbN", "space_group": "R-3m", "property": "optical response and colour of a metal", "method": {"name": "r²SCAN", "program": "dft", "known_error": "In our tests on 21 metals, its reflectance near 633 nm missed the measured one by 4 percentage points in the median, but by 19 to 28 in copper, TiN and AuAl₂, and in an earlier test by 38 in VN."}, "notes": ["The spectrum is that of independent particles, without local fields or spin–orbit coupling. The free electrons' damping isn't calculated, but taken as 0.1 eV. The transitions between bands are smeared by 0.1 eV, and their lifetimes, which would smooth peaks and dips, are left out.", "A reflectance is a flat surface's at normal incidence, and the colour is that of its mirror reflection in daylight. They and ε are means over polarisations. The film is free-standing and has that mean ε, and the sunlight is AM1.5G. The sphere is far smaller than the wavelength, and a value for a range is a mean over photon energy.", "The lowest plasmon is taken as the first energy at which ε₁ rises through zero with an ε₂ under 2, or under 5 if that zero is sharp. The strongest peak of energy loss can lie far higher. Over 8 eV ε₁ often grazes zero, so the plasmon can be many eV wide, and another zero could have counted. Its energy hasn't been tested against measurement."], "values": {"unscreened_plasma_energy_of_free_electrons_eV": 4.26, "least_unscreened_plasma_energy_over_polarisations_eV": 3.68, "polarisation_of_plasmon_and_onset": "across c", "lowest_plasmon_eV": 17.13, "interband_onset_eV": null, "reflectance_percent": {"450 nm": 51, "550 nm": 52, "633 nm": 52, "650 nm": 53}, "permittivity_at_633_nm": {"ε1": 2.4, "ε2": 20}, "interband_ε2": {"0.5 eV": 51, "0.75 eV": 59, "1 eV": 43, "1.25 eV": 29, "1.5 eV": 21, "2 eV": 20, "3 eV": 17, "5 eV": 11}, "colour_CIELAB": {"L*": 77, "a*": 0, "b*": 1, "C*": 1}, "sunlight_absorbed_by_an_opaque_piece_percent": 42, "daylight_through_a_10_nm_film_percent": 22, "width_of_hyperbolic_range_eV": 0.0, "absorption_of_a_small_sphere_in_water_um2_per_um3": {"400 to 700 nm": 13, "700 to 1350 nm": 5.3}, "mean_interband_ε2_from_800_to_2500_nm": 43}, "structure": {"cell": {"a": 2.961, "c": 21.903}, "sites": [["Ti", "6c", 0, 0, 0.2206], ["Nb", "3a", 0, 0, 0], ["N", "3b", 0, 0, 0.5]], "relaxed_in": "r²SCAN", "starting_structure": "a calculated one from the Alexandria database"}, "ground_state": {"method": "r²SCAN", "program": "dft", "energy_above_hull_meV_per_atom": 67, "magnetic_order": "none"}, "notes_on_the_results": {"notes": ["The free electrons' plasma energy is 4.26 eV (4.5 across c and 3.7 along c). The plasmon is given for light polarised across c, where the crystal conducts best. That polarisation's ε₁ first rises through zero at 0.51 eV, but with an ε₂ of 64 that is too damped to count as a plasmon. The lowest zero that is sharp, or has little loss, is the plasmon at 17.13 eV.", "Up to 8 eV, the mean ε₂ of the transitions between bands has a local peak of 72 at 0.6 eV. For light polarised across c, the ε₂ of the transitions between bands is already over 1 at 0.3 eV, the lowest energy that is looked at, so no onset is given. A clear window, in which it stays under 1 just above the plasmon, is looked for only where the plasmon lies under 5 eV.", "The absorption of a small sphere of it in water has no strong, clear peak between 0.5 and 5 eV, but rises to 49 μm² per μm³ by 5 eV. The sphere's plasmon needs ε₁ near −3.5 and a small ε₂.", "From 2.81 eV to 3.21 eV, ε₁ is negative for one polarisation and positive for another, and that is the widest of several such stretches. But to count as hyperbolic it has to be larger in size than ε₂ in both, and no such range is 0.05 eV wide. Within that stretch it comes nearest at 3.16 eV, where ε is 0.61 + 16i across c and −0.51 + 13i along c."]}, "run_times": {"this_property": ["r²SCAN single point with independent-particle optics (4 atoms, 1,323 k-points, 55 bands, k·p interpolation between the k-points): 28 s on 4 vCPUs (AMD EPYC)."]}}